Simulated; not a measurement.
{"formula": "NaAgCaBr4", "space_group": "Imma", "property": "orbital make-up of the electronic states", "method": {"name": "r²SCAN+rVV10, with Löwdin's projections of the states", "program": "our DFT code", "known_error": "In our tests on 61 crystals, our DFT code and VASP agreed within 0.05 eV on a centre and 1 point on a share nine times in ten, but another choice of orbitals often changes a share by 10 to 60% of itself, and typically moves a centre by 0.1 eV, or by 0.3 for an early metal's d and 0.7 for a metal's p."}, "notes": ["Our DFT code projects the states on free atoms' orbitals, made orthogonal by Löwdin's method, and our own script averages over energy, so counts and shares are approximate.", "A shell's centre is the mean energy of the middle 80% of its filled states, over all its element's atoms, and its marks are the means around their 10% and 90% points. Its count includes its share of the bonds, so a formally empty shell has one too.", "Energies are from the valence-band top, and states are counted down to −12 eV, or −17 for Br 4p. A shell may have gaps between its marks, so its centre is a mean and needn't be a level. Weight in a distant band can pull a mark far out, and the centre too.", "The shares of the highest filled and the lowest empty state are means over any states that are degenerate with them. Those within 0.3 eV can differ, since a flatter band nearby can outweigh that state.", "The empty d shell of Ca is projected on for the shares, and not for the counts.", "The d shell of Ca is wide enough to take in part of the neighbours' states, so its weight in the filled states can be too high.", "These states are calculated without spin–orbit coupling, which would split Br 4p.", "The remaining notes are on the crystal's structure and ground state.", "r²SCAN+rVV10 puts Cu's and Ag's filled d levels too high, so such a compound's gap is typically 1 to 2 eV too narrow, and can close."], "caution": "Some of these results are doubtful; see the notes after them.", "structure": {"cell": {"a": 8.24, "b": 8.597, "c": 11.802}, "sites": [["Na", "4c", 0.25, 0.25, 0.25], ["Ag", "4e", 0, 0.25, 0.6448], ["Ca", "4a", 0, 0, 0], ["Br", "8h", 0, 0.0156, 0.2418], ["Br", "8i", 0.2385, 0.25, 0]], "relaxed_in": "r²SCAN+rVV10", "starting_structure": "a calculated one from the Alexandria database"}, "values": {"filled_shells": {"Ag 4d": {"electrons_per_atom": 9.9, "centre_eV": -1.6, "lower_mark_eV": -2.9, "upper_mark_eV": -0.3}, "Br 4p": {"electrons_per_atom": 5.7, "centre_eV": -1.8, "lower_mark_eV": -3.0, "upper_mark_eV": -0.5}}, "shares_within_0.3_eV_of_the_valence_band_top_percent": {"Br 4p": 57, "Ag 4d": 41, "Ca 3d": 1, "the rest": 2}, "shares_within_0.3_eV_of_the_conduction_band_bottom_percent": {"Ca 3d": 10, "Br 4p": 4, "the rest": 86}, "shares_of_the_highest_filled_state_percent": {"Br 4p": 62, "Ag 4d": 37, "the rest": 1}, "shares_of_the_lowest_empty_state_percent": {"Ca 3d": 9, "Br 4p": 1, "the rest": 90}}, "ground_state": {"method": "r²SCAN+rVV10", "program": "our DFT code", "energy_above_hull_meV_per_atom": 26, "magnetic_order": "none"}, "notes_on_the_results": {"notes": ["The rest of the states lies in shells that aren't named, such as most elements' outer s, or in no orbital, as between the atoms. At the conduction-band bottom it is so large that the named shells are a poor description. Most metals' empty p shells aren't projected on, so their neighbours' counts and shares take in part of that weight."]}, "run_times": {"this_property": ["Our DFT code, r²SCAN+rVV10 single point with density of states, 2 runs (14 atoms, 5×5×5 k-mesh, 10×10×10 k-mesh for the density of states): 26 to 62 s each on 16 vCPUs.", "Of these, the runs added for the analysis of the shells (methods run: r²SCAN+rVV10) used 6.9 vCPU-minutes.", "Of these, the runs added for the analysis of the band edges (methods run: r²SCAN+rVV10) used 17 vCPU-minutes.", "A calculation may also rest on runs that weren't added for it."]}}